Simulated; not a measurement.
{"title": "HCl breaking the Si–O back bond of (*O)₃SiH, on α-cristobalite SiO₂(101) with 4.9 single silanols per nm²", "sort": "cleavage of a back bond", "process": "chemical etching, by neutral molecules or atoms in a vacuum, with no ions, light or solvent", "equation": "(*O)₃SiH + HCl(g) → (*O)₂SiHCl + *OH", "notation": "A star marks an atom that is bound to the rest of the solid, a dot a dangling bond, and (g) one molecule or atom in the gas.", "surface": "α-cristobalite SiO₂(101) with 4.9 single silanols per nm². On the reacting Si atom, H took the place of OH.", "molecules": ["HCl, hydrogen chloride"], "series": [{"series": "A molecule breaks one of a surface atom's bonds (the proton's relay: none; the surface: α-cristobalite SiO₂(101) with 4.9 single silanols per nm²; the site: 1; the bond: to *O (a back bond); the atom's end groups: H; the atom's bonds to the solid: 3)", "what_changes": "the etchant", "here": "HCl"}, {"series": "A molecule breaks one of a surface atom's bonds (the etchant: HCl; the proton's relay: none; the surface: α-cristobalite SiO₂(101) with 4.9 single silanols per nm²; the site: 1; the bond: to *O (a back bond); the atom's bonds to the solid: 3)", "what_changes": "the atom's end groups", "here": "H"}, {"series": "A molecule breaks one of a surface atom's bonds (the etchant: HCl; the proton's relay: none; the atom's end groups: H; the atom's bonds to the solid: 3; the kind of bond: one to the solid)", "what_changes": "the surface and its site, and where an atom has unlike bonds the one that breaks", "here": "α-cristobalite SiO₂(101) with 4.9 single silanols per nm²; site 1; (*O)₃SiH; bond to *O (a back bond)"}], "method": {"slab": "The slab was cut from the bulk crystal, with two sheets of tetrahedra. Its lowest layers are held at the bulk's places, and their cut bonds are capped with H. Its top was annealed with the learned potential PET-MAD-S 1.6, and r²SCAN+rVV10 then chose among several forms. For this record DFT relaxed all but the 40 held atoms of the slab's 111 (Si₃₂H₁₆O₆₃), in a periodic cell of 12.86 by 12.86 Å at 99° (1.63 nm²) that is 22.5 Å high. The cell's sides and the held atoms' places were set beforehand, with our DFT code, another plane-wave PAW code.", "dft": "Plane-wave PAW DFT in VASP 6.6.1, with a cutoff of 500 eV, the Γ point alone, Gaussian smearing of 0.01 eV and a dipole correction. Each gas is one molecule in a box, at the same cutoff. The PAW datasets are VASP's Cl_h, H_GW, O_GW_new and Si, whose projectors are applied in real space on slabs. Structures were converged on r²SCAN+rVV10's own forces, to 0.03 eV/Å unless a doubt says otherwise, by our optimiser, in which a learned potential only chooses the next point. Each energy is then a single point from a fresh start, with its total moment held at a whole number. Where a closed shell on a slab had orbitals that polarise easily, or a narrow gap, a start with opposed moments was tried too, and a triplet if that won, if the gap was narrow or, in r²SCAN+rVV10, if one atom had filled and empty levels close together. A molecule with a small gap was tried at other total moments. Other methods began from r²SCAN+rVV10's moments, and on a slab kept an open shell's total. The lowest state is given, and that search can miss a lower one. The values in HSE06-D3(BJ), rev-vdW-DF2 and RPBE are such single points on r²SCAN+rVV10's structures, and not those methods' own minima or saddles. RPBE has no dispersion term, so can put a state that dispersion binds, as it does a large adsorbed molecule, far too high. Short launches in RPBE start each run, seed its spins, and print the charges of r²SCAN+rVV10's orbitals, which they then hold still. Their energies and forces, of which VASP can warn, aren't used. HSE06's exact exchange is on VASP's coarser grid (PRECFOCK = Fast), which by an estimate puts about 1% of such cases off by 0.02 to 0.05 eV, or over 10% of a small value.", "search": "Paths were searched with the potential PET-MAD (PET-MAD-S 1.6, learned from r²SCAN without spin), with D3(BJ) added. From 3 choices of reacting atoms it relaxed 158 poses with the bonds half made, tried to climb from 8 of them to saddles, and drove the bonds from 16 other starts, and found 22 paths, repeats included. 5 of the lowest paths were then tried in DFT. The record gives one that runs downhill from the gas if there is one, and otherwise the lowest, preferring those without side reactions. Each saddle has a negative curvature in DFT, and was followed down on both sides. A lower path, or another reaction altogether, may exist. Any barrier between the gas and the path's start wasn't searched for in DFT. Beside those counts, a second search from 24 new starts, with another learned potential, offered DFT two further paths. The path that is given came from it. The lowest product was also sought by a second search, from new starts.", "clusters": "A value “on a cluster” is the slab's in HSE06-D3(BJ), plus the named method's less HSE06-D3(BJ)'s on H7ClO3Si2, which is cut from each structure around the reacting atoms, with H on its 5 cut bonds. A gas is its own cluster. Those runs are PySCF's, all-electron and scalar-relativistic (X2C), with density fitting and no counterpoise correction. The functionals are in x2c-TZVPPall with added diffuse functions, and the VV10 and rVV10 terms are evaluated on densities that were converged without them. CCSD(T) is on restricted Hartree–Fock orbitals in x2c-TZVPPall, with a frozen core, and without the empty natural orbitals that MP2 and HSE06 hardly fill. MP2 adds those orbitals and the step to x2c-QZVPPall with diffuse functions, without extrapolating. Whatever the cluster leaves out, such as most of a molecule's binding by dispersion, stays the hybrid's. As a test of the cut, the change from r²SCAN+rVV10 to HSE06-D3(BJ) in the barrier differs by 0.03 eV between cluster and slab, or 2% of that value. In six steps of deposition, ωB97M-V's values on a cluster lay a mean 0.07 eV (6%) from its values on the whole slab in our DFT code, mostly binding more, and 0.19 eV (25%) for one adsorption.", "zero_point_terms": "They are harmonic, from the vibrations of 8 atoms at and around the reacting bonds, with all the others held. DFT's are from central differences of 0.03 Å, which soften the turning of an X–H, so that a free H₂'s or HF's reads up to about 200i cm⁻¹. "}, "known_errors": ["Where 17 saddles from the same search were set against experiments, mostly for small molecules on silicon and metals, r²SCAN+rVV10's energy from the gas was off by 0.38 eV on average (70% of their mean size), and too low in 16. Against seven measured activation energies of eliminations from silanes, halodisilanes and germanes in the gas, r²SCAN+rVV10 with zero-point terms was off by 0.18 eV on average (8%), and missed our mark on the changes between like reactions (0.28 eV off, or about 100% of their mean size). On those molecules ωB97M-V (7%) and CCSD(T) (5%) met our marks. The highest step of one atom's removal didn't predict the measured activation energies of eight whole etches of Si and SiO₂, and missed our mark. Three of those, all by halogens or their atoms, had a stage for which no path to a stable product was found, and the other five were off by 0.8 eV on average (about 80%). These checks, and any counts of repeated searches, are from calculations in our DFT code, another code. The quickest 26 of 28 steps that were searched afresh in both codes had the same sort of outcome, though in one a search found only a part of the path. Their r²SCAN+rVV10 barriers and other energies differed by a mean 0.018 eV (under 2%), and by at most 0.05 eV but for two reaction energies (0.13 and 0.28 eV), whose searches probably found different products. The other 2 weren't compared.", "In a random 44 steps with a whole barrier, a harder search from another seed moved that by a mean 0.04 eV (3%), and lowered no highest saddle by over 0.05 eV, but in two it found only a barrier 0.3 or 0.5 eV (5 or 48%) higher. Of eight with a partial or stray path, it lowered one by 1.05 eV (75% of those barriers' mean). Of 11 with no barrier, it gave a saddle in one. ", "Energies are electronic ones, extrapolated to no smearing, with no zero-point, thermal or entropy terms and no spin–orbit coupling. They hold for this slab and coverage, and the slab's size wasn't varied for this case."], "reacting_bonds": {"mechanism_searched": "The reacting Si atom gains Cl, and the O atom from which it parts gains H.", "site_and_mechanism": "directly", "bonds_to_form": ["Si81–Cl112", "O85–H113"], "bonds_to_break": ["Cl112–H113", "Si81–O85"]}, "outcome": "One saddle was found on the path.", "values": [{"quantity": "barrier", "definition": "The energy of the saddle less that of the adsorbed complex. The path itself starts 0.25 eV above the latter, and no barrier between those two was calculated.", "eV": {"r²SCAN+rVV10": 1.51, "CCSD(T) on a cluster": 1.67, "HSE06-D3(BJ)": 1.49, "rev-vdW-DF2": 1.45, "RPBE": 1.51, "ωB97M-V on a cluster": 1.54}, "agreement": "The slab's 3 methods with dispersion span 0.06 eV, or 4% of r²SCAN+rVV10's value.", "zero_point_term_to_add_eV": {"r²SCAN+rVV10": 0.05}}, {"quantity": "saddle's energy from the gas", "definition": "The energy of the saddle less that of the reactants apart. It's negative where the saddle lies below the gas's level.", "eV": {"r²SCAN+rVV10": 1.01, "CCSD(T) on a cluster": 1.19, "HSE06-D3(BJ)": 1.0, "rev-vdW-DF2": 0.97, "RPBE": 1.34, "ωB97M-V on a cluster": 1.06}, "agreement": "The slab's 3 methods with dispersion agree on the sign, and span 0.04 eV, or 4% of r²SCAN+rVV10's value. RPBE, without dispersion, has the same sign as r²SCAN+rVV10.", "zero_point_term_to_add_eV": {"r²SCAN+rVV10": 0.11}}, {"quantity": "reverse barrier", "definition": "The energy of the saddle less that of the path's end.", "eV": {"r²SCAN+rVV10": 0.4, "CCSD(T) on a cluster": 0.46, "HSE06-D3(BJ)": 0.39, "rev-vdW-DF2": 0.3, "RPBE": 0.17, "ωB97M-V on a cluster": 0.41}, "agreement": "The slab's 3 methods with dispersion span 0.10 eV, or 25% of r²SCAN+rVV10's value.", "zero_point_term_to_add_eV": {"r²SCAN+rVV10": -0.02}}, {"quantity": "adsorption energy", "definition": "The energy of the adsorbed complex less that of the reactants apart. It's negative where the gas binds, before it reacts. Only places near the reacting sites were searched.", "eV": {"r²SCAN+rVV10": -0.49, "CCSD(T) on a cluster": -0.48, "HSE06-D3(BJ)": -0.5, "rev-vdW-DF2": -0.47, "RPBE": -0.17, "ωB97M-V on a cluster": -0.48}, "agreement": "The slab's 3 methods with dispersion agree on the sign, and span 0.03 eV, or 6% of r²SCAN+rVV10's value. RPBE, without dispersion, has the same sign as r²SCAN+rVV10.", "zero_point_term_to_add_eV": {"r²SCAN+rVV10": 0.05}}, {"quantity": "reaction energy", "definition": "The energy of the path's end less that of the reactants apart. It's negative where the step releases energy. The product is the minimum in which this path ends, and may not be the lowest.", "eV": {"r²SCAN+rVV10": 0.61, "CCSD(T) on a cluster": 0.72, "HSE06-D3(BJ)": 0.6, "rev-vdW-DF2": 0.68, "RPBE": 1.17, "ωB97M-V on a cluster": 0.65}, "agreement": "The slab's 3 methods with dispersion agree on the sign, and span 0.08 eV, or 13% of r²SCAN+rVV10's value. RPBE, without dispersion, has the same sign as r²SCAN+rVV10.", "zero_point_term_to_add_eV": {"r²SCAN+rVV10": 0.13}}, {"quantity": "reaction energy to the lowest product found", "definition": "The same equation's energy, to the lowest product of a separate search over sites and conformers, which a learned potential proposed and DFT relaxed. No path to that product was calculated. This case's series take this value. Its route or site: directly. In it O57 is bonded to H113 and Si53; Si81 is bonded to H111, O85, O78 and Cl112; Cl112 is bonded to Si81; H113 is bonded to O57.", "eV": {"r²SCAN+rVV10": 0.02, "HSE06-D3(BJ)": 0.05, "rev-vdW-DF2": 0.05, "RPBE": 0.5}, "agreement": "The slab's 3 methods with dispersion agree on the sign, and span 0.03 eV."}], "rate_constants": {"about": "log₁₀ of rates in s⁻¹ over one saddle at one site, by harmonic transition-state theory. Each takes its method's energies, and r²SCAN+rVV10's quantum vibrations of the atoms that the zero-point terms cover, with those under 50 cm⁻¹ raised to that. The spread is that of the methods with dispersion. It isn't the whole error, since tunnelling, other paths, anharmonic motion and the other atoms' entropy are left out. None is given where a barrier is too low for the theory, or from a molecule that the method binds by under 3kT. They haven't been checked against measurements, and aren't rates of growth or etching.", "tables": [{"of": "From the gas over the saddle. It's for a free site and an ideal gas at 1 Torr, and holds while adsorbed molecules mostly desorb again. None is given where they would mostly fill the site.", "rates": [{"celsius": 25, "log10_per_second": {"r²SCAN+rVV10": -16.5, "CCSD(T) on a cluster": -19.5, "HSE06-D3(BJ)": -16.2, "rev-vdW-DF2": -15.9, "RPBE": -22.0, "ωB97M-V on a cluster": -17.3}, "spread_in_decades": 3.6}, {"celsius": 250, "log10_per_second": {"r²SCAN+rVV10": -8.5, "CCSD(T) on a cluster": -10.1, "HSE06-D3(BJ)": -8.3, "rev-vdW-DF2": -8.1, "RPBE": -11.6, "ωB97M-V on a cluster": -8.9}, "spread_in_decades": 2.0}, {"celsius": 600, "log10_per_second": {"r²SCAN+rVV10": -4.1, "CCSD(T) on a cluster": -5.1, "HSE06-D3(BJ)": -4.0, "rev-vdW-DF2": -3.8, "RPBE": -5.9, "ωB97M-V on a cluster": -4.3}, "spread_in_decades": 1.3}]}, {"of": "From the adsorbed complex over the saddle. The molecule can desorb instead, so this doesn't rank gases by how readily they react.", "rates": [{"celsius": 25, "log10_per_second": {"r²SCAN+rVV10": -14.4, "CCSD(T) on a cluster": -17.1, "HSE06-D3(BJ)": -14.1, "rev-vdW-DF2": -13.4, "RPBE": -14.4, "ωB97M-V on a cluster": -15.0}, "spread_in_decades": 3.7}, {"celsius": 250, "log10_per_second": {"r²SCAN+rVV10": -3.0, "CCSD(T) on a cluster": -4.6, "HSE06-D3(BJ)": -2.9, "rev-vdW-DF2": -2.5, "RPBE": null, "ωB97M-V on a cluster": -3.4}, "spread_in_decades": 2.1}, {"celsius": 600, "log10_per_second": {"r²SCAN+rVV10": 3.0, "CCSD(T) on a cluster": 2.0, "HSE06-D3(BJ)": 3.1, "rev-vdW-DF2": 3.3, "RPBE": null, "ωB97M-V on a cluster": 2.8}, "spread_in_decades": 1.3}]}, {"of": "Backwards from the path's end over the saddle.", "rates": [{"celsius": 25, "log10_per_second": {"r²SCAN+rVV10": 5.8, "CCSD(T) on a cluster": 4.7, "HSE06-D3(BJ)": 5.9, "rev-vdW-DF2": 7.6, "RPBE": 9.7, "ωB97M-V on a cluster": 5.7}, "spread_in_decades": 2.9}, {"celsius": 250, "log10_per_second": {"r²SCAN+rVV10": 8.5, "CCSD(T) on a cluster": 7.9, "HSE06-D3(BJ)": 8.6, "rev-vdW-DF2": 9.5, "RPBE": 10.8, "ωB97M-V on a cluster": 8.5}, "spread_in_decades": 1.6}, {"celsius": 600, "log10_per_second": {"r²SCAN+rVV10": 9.9, "CCSD(T) on a cluster": 9.6, "HSE06-D3(BJ)": 10.0, "rev-vdW-DF2": 10.6, "RPBE": 11.3, "ωB97M-V on a cluster": 9.9}, "spread_in_decades": 1.0}]}]}, "states": {"about": "All of these are r²SCAN+rVV10's, unless a key names another method. An atom's number is its place in the cell, and a bonded neighbour is any atom within about 1.3 times the sum of the covalent radii, which at a saddle can be a mere contact. Energies count from the surface before the step, with any arriving gas far away. An imaginary wavenumber is from DFT's curvature along a direction that the optimiser's model gave, so its size is roughly a lower limit. Stiff vibrations are the harmonic ones above 1300 cm⁻¹, of the atoms around the reacting bonds alone. A slab's gap and edges are those of the whole thin slab at its k-points, surface states and underside included, so they aren't the material's own. Where a molecule has no bound empty level, its LUMO is a state of its box. The dipole is the whole cell's, and is positive where its positive end is on top. Bader's charges are from VASP's smooth valence density, in basins that critic2 found, and in tests lay up to 0.23 e from those of our DFT code (about 6% of Si's, and 10% of H's). ", "in_order": [{"state": "the surface before the step", "is": "a minimum", "lengths_Å": {"Si81–O85": 1.62}, "stiff_vibrations_per_cm": [2312], "bonded_neighbours_Å": {"Si81": "H111 1.46, O85 1.62, O78 1.63, O57 1.63", "O85": "Si61 1.61, Si81 1.62"}, "bader_charges_e": {"Si81": 3.11, "O85": -1.62}, "gap_eV": {"r²SCAN+rVV10": 6.71, "HSE06-D3(BJ)": 7.72}, "band_edges_from_the_vacuum_eV": {"r²SCAN+rVV10": {"highest_filled": -8.08, "lowest_empty": -1.38}, "HSE06-D3(BJ)": {"highest_filled": -9.0, "lowest_empty": -1.27}}, "dipole_e_Å": 0.06, "angles_deg": {"Si81–O85–Si61": 142}}, {"state": "the arriving gas", "is": "a molecule of HCl", "lengths_Å": {"Cl112–H113": 1.28}, "stiff_vibrations_per_cm": [2979], "bonded_neighbours_Å": {"Cl112": "H113 1.28", "H113": "Cl112 1.28"}, "bader_charges_e": {"Cl112": -0.3, "H113": 0.3}, "homo_lumo_gap_eV": {"r²SCAN+rVV10": 7.79, "HSE06-D3(BJ)": 8.3}}, {"state": "the adsorbed complex", "is": "a minimum off the path, the lowest that was found with the gas whole, which may lie at another site", "energy_eV": -0.49, "lengths_Å": {"Cl112–H113": 1.32, "H113–O97": 1.74, "Cl112–H102": 2.32}, "stiff_vibrations_per_cm": [2307, 2448], "bonded_neighbours_Å": {"O97": "H101 0.97, Si73 1.64", "H102": "O98 0.97", "Cl112": "H113 1.32", "H113": "Cl112 1.32"}, "bader_charges_e": {"O97": -1.47, "H102": 0.67, "Cl112": -0.41, "H113": 0.4, "sum over the atoms from the gas": -0.01}, "gap_eV": {"r²SCAN+rVV10": 6.74, "HSE06-D3(BJ)": 7.64}, "dipole_e_Å": -0.16}, {"state": "the path's start", "is": "a minimum", "energy_eV": -0.24, "lengths_Å": {"Si81–Cl112": 3.73, "O85–H113": 2.18, "Cl112–H113": 1.29, "Si81–O85": 1.63}}, {"state": "the saddle", "is": "a saddle", "energy_eV": 1.01, "lengths_Å": {"Si81–Cl112": 2.28, "O85–H113": 0.99, "Cl112–H113": 2.04, "Si81–O85": 1.91}, "angles_deg": {"H113–Cl112–Si81": 64, "O85–Si81–Cl112": 78, "Cl112–H113–O85": 118, "Si81–O85–H113": 100}, "stiff_vibrations_per_cm": [2210, 3303], "bonded_neighbours_Å": {"Si81": "H111 1.48, O78 1.63, O57 1.67, O85 1.91, Cl112 2.28", "O85": "H113 0.99, Si61 1.69, Si81 1.91", "Cl112": "Si81 2.28", "H113": "O85 0.99"}, "bader_charges_e": {"Si81": 3.02, "O85": -1.52, "Cl112": -0.75, "H113": 0.68, "sum over the atoms from the gas": -0.07}, "gap_eV": {"r²SCAN+rVV10": 5.71, "HSE06-D3(BJ)": 6.5}, "dipole_e_Å": -0.18}, {"state": "the path's end", "is": "a minimum", "energy_eV": 0.61, "lengths_Å": {"Si81–Cl112": 2.06, "O85–H113": 0.96, "Cl112–H113": 2.36, "Si81–O85": 2.83}, "stiff_vibrations_per_cm": [2404, 3805], "bonded_neighbours_Å": {"Si81": "H111 1.45, O57 1.62, O78 1.63, Cl112 2.06", "O85": "H113 0.96, Si61 1.61", "Cl112": "Si81 2.06", "H113": "O85 0.96"}, "bader_charges_e": {"Si81": 3.01, "O85": -1.47, "Cl112": -0.76, "H113": 0.67, "sum over the atoms from the gas": -0.09}, "gap_eV": {"r²SCAN+rVV10": 6.35, "HSE06-D3(BJ)": 7.17}, "dipole_e_Å": 0.08}]}, "structures": {"about": "Positions in Å of the reacting groups and the atoms that hold them, with the vacuum along +z. The minima and saddles are r²SCAN+rVV10's. The slab is periodic in its plane, so two bonded atoms may be printed a cell apart.", "the path's start": "O57 5.30 11.21 11.63; Si61 7.38 14.10 11.88; O78 3.70 13.12 12.43; Si81 5.07 12.32 12.79; O85 6.29 13.40 12.85; H111 4.96 11.70 14.11; Cl112 4.59 14.99 15.35; H113 5.35 14.67 14.36", "the saddle": "O57 5.48 11.41 11.63; Si61 7.42 14.10 11.83; O78 3.69 13.12 12.42; Si81 4.86 12.15 12.99; O85 6.34 13.36 12.90; H111 4.40 10.92 13.66; Cl112 4.88 13.07 15.09; H113 6.28 13.78 13.79", "the path's end": "O57 5.34 11.16 11.71; Si61 7.47 14.21 11.83; O78 3.58 12.92 12.52; Si81 4.42 11.59 12.97; O85 6.36 13.65 12.85; H111 3.52 10.48 13.26; Cl112 5.33 11.80 14.80; H113 6.60 13.51 13.78"}, "run_times": ["search for the lowest product with the learned potential PET-MAD and D3(BJ) (113 atoms): 518 s on 16 vCPUs (AMD EPYC).", "search for the step's paths with the learned potential PET-MAD and D3(BJ) (113 atoms): 2,642 s on 16 vCPUs (AMD EPYC).", "starts for a second search with the learned potential PET-MAD and D3(BJ) (113 atoms): 401 s on 8 vCPUs (AMD EPYC).", "searches for saddles and their ends with a learned potential, and not DFT (113 atoms): 38 s on one shared H100.", "single points on a second search's paths with the learned potential PET-MAD and D3(BJ) (113 atoms): 199 s on 4 vCPUs (AMD EPYC).", "first guesses at the step's saddles with the learned potential PET-MAD and D3(BJ) (113 atoms): 372 s on 16 vCPUs (AMD EPYC).", "relaxations with a learned potential, and not DFT (113 atoms): 57 s on one shared H100.", "checks of the proposed structures with the learned potential PET-MAD and D3(BJ) (113 atoms): 36 s on 8 vCPUs (AMD EPYC).", "single points of a molecule or a capped cluster in HSE06-D3(BJ), ωB97M-V, r²SCAN+rVV10, in a triple-zeta basis, in PySCF, 5 runs (2 to 13 atoms): 6 to 78 s each on 8 vCPUs (AMD EPYC, Intel Xeon).", "CCSD(T) of a molecule or a capped cluster in a triple-zeta basis, with MP2 in a quadruple-zeta one, in PySCF, 5 runs (2 to 13 atoms): 8 to 155 s each on 8 vCPUs (AMD EPYC, Intel Xeon)."]}